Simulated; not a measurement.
{"formula": "Dy3CuSnSe7", "space_group": "P6_3", "property": "orbital make-up of the electronic states", "method": {"name": "r²SCAN, with Löwdin's projections of the states", "program": "our DFT code", "known_error": "In our tests on 61 crystals, our DFT code and VASP agreed within 0.05 eV on a centre and 1 point on a share nine times in ten, but another choice of orbitals often changes a share by 10 to 60% of itself, and typically moves a centre by 0.1 eV, or by 0.3 for an early metal's d and 0.7 for a metal's p."}, "notes": ["Our DFT code projects the states on free atoms' orbitals, made orthogonal by Löwdin's method, and our own script averages over energy, so counts and shares are approximate.", "A shell's centre is the mean energy of the middle 80% of its filled states, over all its element's atoms, and its marks are the means around their 10% and 90% points. Its count includes its share of the bonds, so a formally empty shell has one too.", "Energies are from the valence-band top, and states are counted down to −12 eV, or −17 for Dy 5d, Sn 5s, Sn 5p and Se 4p. A shell may have gaps between its marks, so its centre is a mean and needn't be a level. Weight in a distant band can pull a mark far out, and the centre too.", "The shares of the highest filled and the lowest empty state are means over any states that are degenerate with them. Those within 0.3 eV can differ, since a flatter band nearby can outweigh that state.", "The rest of the states lies in shells that aren't named, such as most elements' outer s, or in no orbital, as between the atoms. Most metals' empty p shells aren't projected on, so their neighbours' counts and shares take in part of that weight.", "The d shell of Dy is wide enough to take in part of the neighbours' states, so its weight in the filled states can be too high.", "These states are calculated without spin–orbit coupling, which would split Se 4p and Sn 5p.", "The remaining notes are on the crystal's structure and ground state.", "Dy is calculated as trivalent, with its 4f electrons held in the core, so their moment and levels are left out. Its PAW file is pslibrary's, regenerated with an added f projector that was set by agreement with VASP.", "r²SCAN puts Cu's and Ag's filled d levels too high, so such a compound's gap is typically 0.6 to 1.1 eV too narrow, and can close.", "The ground state's values with spin–orbit coupling are our DFT code's without it, plus the changes that VASP finds in r²SCAN, since our DFT code can't add it with our PAW files that hold 4f electrons in the core."], "structure": {"cell": {"a": 10.17, "c": 6.505}, "sites": [["Dy", "6c", 0.1554, 0.3584, 0], ["Cu", "2a", 0, 0, 0.394], ["Sn", "2b", "1/3", "2/3", 0.5712], ["Se", "2b", "1/3", "2/3", 0.1829], ["Se", "6c", 0.0795, 0.5576, 0.7521], ["Se", "6c", 0.119, 0.2637, 0.4214]], "relaxed_in": "r²SCAN", "starting_structure": "a calculated one from the Materials Project"}, "values": {"filled_shells": {"Dy 5d": {"electrons_per_atom": 1.8, "centre_eV": null, "lower_mark_eV": null, "upper_mark_eV": -0.9}, "Cu 3d": {"electrons_per_atom": 9.7, "centre_eV": -1.71, "lower_mark_eV": -3.2, "upper_mark_eV": -0.5}, "Sn 5s": {"electrons_per_atom": 1.3, "centre_eV": -8.23, "lower_mark_eV": -13.7, "upper_mark_eV": -5.0}, "Sn 5p": {"electrons_per_atom": 2.0, "centre_eV": null, "lower_mark_eV": null, "upper_mark_eV": -1.9}, "Se 4p": {"electrons_per_atom": 4.6, "centre_eV": -2.53, "lower_mark_eV": -4.5, "upper_mark_eV": -0.8}}, "shares_within_0.3_eV_of_the_valence_band_top_percent": {"Se 4p": 62, "Cu 3d": 26, "Dy 5d": 8, "the rest": 2}, "shares_within_0.3_eV_of_the_conduction_band_bottom_percent": {"Se 4p": 41, "Sn 5s": 27, "Dy 5d": 19, "Sn 5p": 3, "Cu 3d": 1, "the rest": 9}, "shares_of_the_highest_filled_state_percent": {"Se 4p": 69, "Cu 3d": 23, "Dy 5d": 5, "Sn 5p": 1, "the rest": 2}, "shares_of_the_lowest_empty_state_percent": {"Se 4p": 37, "Sn 5s": 29, "Dy 5d": 19, "Sn 5p": 4, "the rest": 11}}, "ground_state": {"method": "r²SCAN", "program": "our DFT code", "energy_above_hull_meV_per_atom": 30, "magnetic_order_without_4f_moments": "none"}, "notes_on_the_results": {"notes": ["Part of Dy 5d lies far down, among the s bands, which pull its lower mark down to −11.3 eV, and can pull its centre too, which comes out at −3.30 eV, so neither is given as a value.", "Part of Sn 5p lies far down, among the s bands, which pull its lower mark down to −12.9 eV, and can pull its centre too, which comes out at −5.56 eV, so neither is given as a value."]}, "run_times": {"this_property": ["Our DFT code, r²SCAN single point with density of states (24 atoms, 36 k-points, 441-point k-mesh for the density of states): 2.0 min on 16 vCPUs (AMD EPYC)."]}}